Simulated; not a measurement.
{"formula": "BaSrPdF6", "space_group": "Aea2", "property": "orbital make-up of the electronic states", "method": {"name": "r²SCAN, with Löwdin's projections of the states", "program": "our DFT code", "known_error": "In our tests on 61 crystals, our DFT code and VASP agreed within 0.05 eV on a centre and 1 point on a share nine times in ten, but another choice of orbitals often changes a share by 10 to 60% of itself, and typically moves a centre by 0.1 eV, or by 0.3 for an early metal's d and 0.7 for a metal's p."}, "notes": ["Our DFT code projects the states on free atoms' orbitals, made orthogonal by Löwdin's method, and our own script averages over energy, so counts and shares are approximate.", "A shell's centre is the mean energy of the middle 80% of its filled states, over all its element's atoms, and its marks are the means around their 10% and 90% points. Its count includes its share of the bonds, so a formally empty shell has one too.", "What a shell has below the lowest energy that is counted, as in the 2s bands of N, O and F, is left out, so its count can be short.", "Energies are from the valence-band top, and states are counted down to −12 eV, or −17 for Ba 5p. A shell may have gaps between its marks, so its centre is a mean and needn't be a level. Weight in a distant band can pull a mark far out, and the centre too.", "The shares of the highest filled and the lowest empty state are means over any states that are degenerate with them. Those within 0.3 eV can differ, since a flatter band nearby can outweigh that state.", "The rest of the states lies in shells that aren't named, such as most elements' outer s, or in no orbital, as between the atoms. Most metals' empty p shells aren't projected on, so their neighbours' counts and shares take in part of that weight.", "The empty d shells of Ba and Sr are projected on for the shares, and not for the counts.", "The d shells of Ba and Sr are wide enough to take in part of the neighbours' states, so their weight in the filled states can be too high.", "These states are calculated without spin–orbit coupling, which would split Ba 5p.", "The remaining notes are on the crystal's structure and ground state.", "In our tests on compounds of Rh, Ir, Pd, Pt or Au with oxygen or a halogen, the gap in r²SCAN was typically 30 to 50% narrower than HSE06's, which may itself be too wide."], "values": {"filled_shells": {"Ba 5p": {"electrons_per_atom": 5.9, "centre_eV": -10.67, "lower_mark_eV": -10.8, "upper_mark_eV": -8.9}, "Pd 4d": {"electrons_per_atom": 8.4, "centre_eV": -1.17, "lower_mark_eV": -5.3, "upper_mark_eV": 0.0}, "F 2p": {"electrons_per_atom": 5.7, "centre_eV": -3.8, "lower_mark_eV": -5.3, "upper_mark_eV": -2.6}}, "shares_within_0.3_eV_of_the_valence_band_top_percent": {"Pd 4d": 78, "F 2p": 14, "the rest": 8}, "shares_within_0.3_eV_of_the_conduction_band_bottom_percent": {"Pd 4d": 63, "F 2p": 30, "Ba 5d": 1, "Sr 4d": 1, "the rest": 5}, "shares_of_the_highest_filled_state_percent": {"Pd 4d": 72, "F 2p": 19, "the rest": 9}, "shares_of_the_lowest_empty_state_percent": {"Pd 4d": 63, "F 2p": 29, "Ba 5d": 2, "Sr 4d": 1, "the rest": 6}}, "structure": {"cell": {"a": 5.979, "b": 5.985, "c": 16.951}, "sites": [["Ba", "4a", 0, 0, 0], ["Sr", "4a", 0, 0, 0.3238], ["Pd", "4a", 0, 0, 0.6678], ["F", "8b", 0.1621, 0.1617, 0.5837], ["F", "8b", 0.165, 0.1646, 0.751], ["F", "8b", 0.2479, 0.2572, 0.4066]], "relaxed_in": "r²SCAN", "starting_structure": "a calculated one from the Materials Project"}, "ground_state": {"method": "r²SCAN", "program": "our DFT code", "energy_above_hull_meV_per_atom": 14, "magnetic_order": "none"}, "notes_on_the_results": {"notes": ["The highest energy at which Ba 5p holds most of the states is −10.38 eV, and the next band begins 4.35 eV above that."]}, "run_times": {"this_property": ["Our DFT code, r²SCAN single point with density of states, 2 runs (18 atoms, 5×5×5 k-mesh, 10×10×10 k-mesh for the density of states): 69 to 71 s each on 16 vCPUs (AMD EPYC).", "Of these, the runs added for the analysis of the shells (methods run: r²SCAN) used 19 vCPU-minutes.", "Of these, the runs added for the analysis of the band edges (methods run: r²SCAN) used 18 vCPU-minutes.", "A calculation may also rest on runs that weren't added for it."]}}